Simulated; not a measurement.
{"material": "amorphous C₇₉H₂₁ at 2.171 g/cm³", "nominal_atomic_percent": {"C": 79.0, "H": 21.0}, "how_its_cells_were_made": "Learned potentials (NEPs) cooled 6 melts of about 114 atoms (starting temperature 4000 K) at 35 to 560 K/ps, at the stated density. Of several coolings of each, the amorphous one of lowest energy was annealed by the learned potential PET-MAD. The amorphous ones were 5 from NEP89. VASP, in r²SCAN+rVV10 without spin, then relaxed each glass's atoms at 0 K. Springs hindered gas molecules from forming while it was hot. The density is an input. So fast a quench leaves far more dangling bonds than a real film has, and the composition may really crystallise or unmix.", "remarks": ["Some of these results are doubtful; see the notes after them."], "cell": "Number 1 of 5. One cell's values scatter about the glass's.", "atoms_in_the_cell": {"C": 91, "H": 24}, "structure": {"method": "A learned potential's quench, last relaxed in r²SCAN+rVV10 by our DFT code.", "cubic_cell_side_angstrom": 9.489, "positions_angstrom": {"C": [[0.1, 0.48, 1.28], [0.18, 3.16, 4.35], [2.54, 1.74, 3.74], [6.39, 6.98, 7.72], [2.37, 6.08, 8.0], [2.74, 4.65, 7.95], [8.6, 5.14, 1.12], [1.06, 8.98, 4.75], [1.55, 8.14, 8.86], [6.41, 1.12, 4.39], [1.81, 6.67, 9.04], [1.65, 1.02, 2.9], [6.44, 0.26, 7.05], [0.76, 0.08, 3.49], [8.64, 6.12, 8.2], [3.96, 3.19, 5.76], [9.11, 2.4, 6.91], [3.03, 2.14, 6.14], [8.02, 5.48, 5.64], [8.5, 7.66, 8.59], [6.87, 1.56, 6.7], [1.4, 5.57, 1.73], [2.6, 8.29, 7.65], [1.61, 1.93, 0.35], [0.71, 4.66, 6.38], [2.22, 7.02, 6.82], [2.58, 1.31, 5.03], [0.75, 7.02, 6.26], [1.67, 2.75, 6.63], [6.38, 8.82, 6.04], [4.16, 1.35, 8.34], [3.96, 4.12, 8.53], [9.28, 0.51, 9.29], [6.81, 6.94, 3.91], [2.37, 6.42, 2.31], [0.02, 8.54, 8.78], [0.37, 7.85, 5.26], [6.29, 9.3, 8.52], [1.22, 1.25, 1.55], [9.34, 5.25, 9.33], [4.9, 5.34, 8.76], [6.62, 3.91, 0.25], [4.86, 3.66, 1.86], [9.28, 5.88, 6.66], [6.67, 2.03, 5.38], [9.38, 4.46, 3.7], [4.75, 9.29, 8.5], [0.16, 5.03, 2.34], [5.52, 3.0, 0.61], [2.06, 0.14, 5.52], [4.46, 6.32, 6.27], [3.97, 3.65, 4.51], [0.79, 2.01, 7.53], [7.37, 4.43, 1.31], [8.45, 5.23, 4.27], [7.16, 5.77, 8.12], [7.17, 8.38, 3.79], [6.81, 4.82, 2.54], [4.87, 6.71, 7.73], [7.92, 2.0, 7.51], [5.52, 4.47, 2.84], [3.65, 3.1, 2.16], [7.89, 8.85, 2.62], [7.65, 5.91, 3.2], [5.46, 5.52, 5.44], [4.09, 8.13, 8.11], [5.46, 0.81, 2.04], [9.15, 9.34, 2.5], [6.83, 7.47, 6.38], [1.79, 4.07, 7.2], [6.37, 4.89, 8.72], [3.24, 6.64, 5.82], [6.74, 0.92, 9.38], [6.95, 7.94, 8.75], [4.48, 2.77, 8.87], [6.61, 9.23, 4.71], [3.14, 7.33, 2.57], [0.88, 1.45, 8.81], [6.08, 1.48, 3.07], [3.99, 8.4, 2.93], [3.34, 1.16, 7.2], [2.61, 0.01, 6.84], [4.78, 4.87, 4.12], [5.95, 1.53, 0.84], [0.33, 3.24, 5.85], [1.15, 5.79, 0.42], [8.02, 1.48, 8.93], [8.7, 6.19, 2.17], [6.75, 6.39, 5.35], [4.67, 9.11, 1.98], [3.27, 2.93, 3.47]], "H": [[1.94, 8.69, 0.23], [8.29, 2.33, 0.07], [4.72, 5.78, 0.26], [4.58, 3.6, 6.53], [4.03, 8.66, 3.99], [6.5, 2.44, 2.81], [6.75, 3.08, 5.15], [0.0, 4.25, 8.91], [1.28, 5.02, 5.49], [2.25, 2.78, 0.23], [7.38, 8.73, 1.66], [2.9, 6.43, 4.82], [1.09, 2.78, 3.95], [7.9, 7.66, 6.49], [5.75, 4.69, 6.08], [6.66, 7.59, 0.25], [4.05, 5.6, 3.77], [9.12, 7.15, 1.98], [7.67, 4.6, 6.17], [4.49, 8.77, 0.97], [8.89, 2.44, 4.05], [5.79, 6.92, 3.49], [8.91, 7.64, 4.78], [3.26, 2.41, 1.45]]}}, "density": {"method": "It's an input.", "g_per_cm3": 2.17}, "pressure": {"method": "The static pressure at that density, in r²SCAN+rVV10 by our DFT code.", "known_error": "It was within 1.5 GPa of VASP's in 19 films. It depends on the quench, and isn't a prediction of a deposited film's stress.", "gpa": 3.5}, "thermal_conductivity": {"method": "Calculated by the harmonic theory of Allen and Feldman, in r²SCAN+rVV10 without spin, by our plane-wave PAW DFT code. That relaxed the cell's atoms again at its volume, to 0.003 eV/Å, and found its force constants by perturbation theory, at 500 eV and the k-point (¼, ¼, ¼). They were interpolated to 4×4×4 wavevectors. The long-ranged forces of the Born charges are left out in this cell, where the filled and empty levels at that k-point, which may be a defect's, lie within 0.5 eV, and the levels there are smeared by 0.05 eV. A mode's diffusivity sums its couplings to the others by the heat flux, and we gave that sum's delta function a Gaussian's standard deviation of 2.7 meV, which is four spacings of the lower half of the modes. The modes have Bose–Einstein statistics, and the structure is frozen at every temperature. Anharmonicity, the long free paths of sound waves, any electrons' heat and a film's interfaces are left out.", "known_error": "It failed its check, and can read far too low. For 17 films of silicon nitride, silicon and carbon at room temperature, it gave a median 0.7 of the measured value, and 0.4 to 1.0 for eight in ten. It told them apart no better than one constant does. Hydrogenated silicon came out at a third of the measured value, and a bulk diamond-like carbon at under a tenth. Three carbon films read 0.8 to 1.5 at room temperature, and 0.4 to 0.9 at 100 K.", "cautions": ["Some of these results are doubtful; see the notes after them."], "at_300_k_w_per_m_k": 1.39, "along_x_y_and_z_at_300_k_w_per_m_k": [1.33, 1.28, 1.55], "by_temperature_w_per_m_k": {"100 K": 0.396, "150 K": 0.686, "200 K": 0.957, "250 K": 1.19, "300 K": 1.39, "400 K": 1.67, "500 K": 1.86, "600 K": 1.99}, "notes_on_the_results": {"cautions": ["In this cell, halving or doubling the Gaussian changes the value at 100 K by 15%."]}}, "notes_on_the_results": {"remarks": ["1 of the 6 melts ended with crystallites or stacked layers, and is left out."]}, "run_times": ["r²SCAN+rVV10 relaxation, perturbation theory and Allen–Feldman sums in our DFT code (115 atoms): 417 s on 16 vCPUs (AMD EPYC)."]}